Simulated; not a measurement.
{"property": "adsorption energy", "adsorbate": "HCOOH", "adsorbate_name": "formic acid", "adsorbate_formula": "CH2O2", "surface": "bare Rh(111)", "series": ["Adsorption of the carboxylic acids, RCOOH, on bare Rh(111), changing the group R", "Adsorption of HCOOH on the close-packed faces of bare metals, changing the metal"], "definition": "The energy of the slab with one adsorbate, less those of the relaxed clean slab and the free adsorbate, so that a negative one means binding. It has no zero-point, thermal or spin–orbit term.", "method": "Plane-wave PAW DFT, with a dipole correction and Gaussian smearing of 0.2 eV, extrapolated to none. r²SCAN+rVV10 relaxed the slabs at a cutoff of 570 eV with a shifted 2×2 mesh, and their energies are single points with a Γ-centred 3×3 mesh. rev-vdW-DF2 and vdW-DF2 each relaxed the lowest structure and its references again, with no search of its own (so a looser form may be lower in it) and with the slab scaled to its own lattice, at 510 eV (570 for vdW-DF2). The free adsorbate is in a box, at Γ with 0.01 eV of smearing. The DFT code's cutoffs are the middle of a smooth edge, and its single points have its search for lower electronic states. The slab's runs have no spin, though r²SCAN+rVV10 would lower the clean one's free energy at this smearing by 0.10 eV by making it magnetic, which is probably an artefact.", "slab": "The slab was cut from the bulk crystal, with 4 atomic layers. The lowest 2 are held at the bulk's places. Its cell has 64 Rh, and one adsorbate on one side, which is 1.01 per nm².", "search": "The learned potential PET-MAD with D3 and another learned potential proposed poses from 208 starts and 48 further moves. DFT took a few steps in 10 trials, and went on to relax 3. The search was for the whole molecule, and didn't look for its reactions, whose products may lie much lower. Starts were put in contact, so a barrier may lie between the gas and a structure here.", "known_errors": "Against 16 measured energies of NH₃ and small organic molecules on Cu, Ag, Au and Pt, r²SCAN+rVV10 failed our check. It missed them by 0.22 eV on average (31% of their mean), always binding too strongly, and changes between like cases by 0.22 eV (42%). The other methods' errors in the energies were 11% in rev-vdW-DF2, 34% in vdW-DF2 and 55% in RPBE (4 cases). Against the RPA on its own structures, on Cu, Ru, Mo and TiN, r²SCAN+rVV10 bound molecules more strongly by 0.42 eV on average (44%, in 38 cases), and atoms and radicals by 0.45 eV (12%, in 17). rev-vdW-DF2 did so by 21% and 13%. In 70 random cases, two searches that were at least as thorough as this one differed by over 0.05 eV in five (by up to 1.2 eV, or about 50%), and in a sixth only one of them found a minimum with the molecule whole. So a lower structure is missed in a few per cent or more. In 25 cases, 1.3 to 2 times the area moved the energy by 0.02 eV on average (1%), and 0.19 at most. On ten metallic faces two more held layers moved CO's and O's energies by 0.06 eV on average (2%), and by 0.13 at most.", "adsorption_energy_eV": {"r²SCAN+rVV10": -0.92, "rev-vdW-DF2": -0.74, "vdW-DF2": -0.52}, "agreement": "The 3 functionals agree on the sign. They span 0.40 eV, or 43% of r²SCAN+rVV10's value.", "lower_product_from_another_start": {"about": "So in r²SCAN+rVV10 the whole adsorbate is at best metastable. The barrier to this wasn't calculated and may be high, and other products may lie lower.", "binding": "It is split into CHO2 (bonded to the surface's Rh) and H (bonded to the surface's Rh). Within the adsorbate 1 C–H bond opened.", "energy_from_the_same_zero_eV": {"r²SCAN+rVV10": -1.52, "rev-vdW-DF2": -1.21, "vdW-DF2": -0.51}}, "log10_of_the_desorption_rate_per_s": {"about": "Only an estimate, which takes the binding energy for the barrier. Its prefactor of 1e16 per second is assumed, and could be off by two or three powers of ten. Each 0.1 eV of error in the energy is about another, and r²SCAN+rVV10 mostly binds too strongly, so the true rate is probably higher, and may lie outside the range. A reaction may come first.", "150 °C": {"r²SCAN+rVV10": 5, "range_over_the_functionals": [5, 10]}, "300 °C": {"r²SCAN+rVV10": 8, "range_over_the_functionals": [8, 11]}}, "in_r²SCAN+rVV10": {"geometry": {"about": "A bond here is a distance within 0.4 Å of the sum of two covalent radii, or 0.3 Å with H.", "binding": "1 of its O is bonded to 1 Rh of the surface.", "bonds_to_the_surface": {"adsorbate O (which had bonds to 1 C) to surface Rh": {"ang": [2.13], "bond_index_ICOBI": [0.25]}}, "height_of_its_lowest_O_over_the_outermost_Rh_ang": 2.22, "its_most_changed_bonds_free_and_adsorbed_ang": {"C–O": [[1.343, 1.299], [1.197, 1.228]], "O–H": [[0.97, 1.011]], "C–H": [[1.098, 1.093]]}, "largest_move_in_the_slab_but_for_H_ang": {"Rh": 0.11}, "shortest_distance_to_its_periodic_images_ang": 8.72}, "parts_of_the_energy_eV": {"straining_the_slab": 0.06, "straining_the_adsorbate": 0.12, "joining_the_two_in_those_shapes": -1.11}, "rVV10's_term_within_the_whole_eV": -0.26, "bader_charges_e": {"net_on_the_adsorbate's_atoms": -0.02, "at_its_closest_bonds_before_and_after": {"adsorbate O (which had bonds to 1 C)": [-1.21, -1.19], "surface Rh": [-0.06, 0.14]}}, "dipole_of_the_free_adsorbate_debye": 1.55, "work_function_clean_and_covered_eV": [5.23, 4.55], "d_band_centre_of_the_clean_site_from_the_fermi_level_eV": {"Rh": -1.91}, "vibrations": {"about": "Harmonic and unscaled. The slab is fixed but for atoms bonded to the adsorbate (unless 6.5 or more times as heavy as their partner), so some modes are partly the slab's. The zero-point change is with all of it fixed. The adsorbed list has only modes with over 12% of their kinetic energy on the adsorbate. Modes against the surface are rough, and those under 100 cm⁻¹ aren't listed.", "free_per_cm": [3706, 3030, 1809, 1400, 1300, 1117, 1044, 693, 631], "adsorbed_per_cm": [3090, 2843, 1649, 1397, 1332, 1181, 1018, 715, 676, 289, 264, 166, 143, 121], "change_of_zero_point_energy_on_adsorption_eV": 0.0}, "other_relaxed_structures": [{"binding": "Its C is bonded to 1 Rh of the surface; 2 of its O are each bonded to 1 Rh of the surface.", "closest_bonds": ["adsorbate C (which had bonds to 1 H and 2 O) to surface Rh, 2.07 Å", "adsorbate O (which had bonds to 1 C) to surface Rh, 2.06 Å"], "energy_from_the_same_zero_eV": -0.74}], "structure": {"about": "In Å, from the slab's nearest atom, with z along the outward normal.", "cell_ang": [[10.714, 0.0, 0.0], [-5.357, 9.279, 0.0], [0.0, 0.0, 23.0]], "adsorbate": ["O 0.01 -1.87 2.86", "C -0.01 -0.58 3.00", "O -0.02 0.27 2.12", "H 0.02 -2.10 1.87", "H -0.02 -0.27 4.05"], "nearest_atoms_of_the_slab": ["Rh 0.00 0.00 0.00", "Rh 1.36 -2.33 -0.11", "Rh -1.35 -2.33 -0.12", "Rh 0.00 -4.64 -0.11", "Rh -1.35 2.34 -0.12", "Rh 1.34 2.34 -0.12", "Rh -2.70 0.00 -0.11", "Rh 2.70 0.00 -0.11", "Rh 0.00 -1.53 -2.23", "Rh 2.67 -4.64 -0.11"]}}, "as_the_other_functionals_relaxed_it": {"rev-vdW-DF2": {"lattice_longer_by_percent": 0.6, "bond_from_its_O_to_Rh_ang": 2.15}, "vdW-DF2": {"lattice_longer_by_percent": 4.3, "bond_from_its_O_to_Rh_ang": 2.28}}, "orbital_levels_from_the_vacuum_eV": {"about": "An empty level within 1.2 eV of the vacuum is left out.", "r²SCAN+rVV10": {"free_adsorbate": {"highest_filled": -7.23}}}, "runs_below": "They are those on the slab with its adsorbate, and any that ran out of memory. The references' had like inputs, and are left out with their warnings. The first steps were stopped after six on purpose, which the DFT code can call a failure.", "run_times": ["relaxations with a learned potential, and not DFT (69 atoms): 20 s on one shared H100.", "search for poses with the learned potential PET-MAD-S 1.6.0 and D3 (69 atoms): 1,036 s on 16 vCPUs (AMD EPYC).", "r²SCAN+rVV10 first steps from several poses in the DFT code, 3 runs (69 atoms): 313 to 790 s each on 8 vCPUs (AMD EPYC).", "r²SCAN+rVV10 relaxation (69 atoms): 285 s on 8 vCPUs (AMD EPYC).", "r²SCAN+rVV10 forces at displaced structures, for vibrations, in the DFT code (69 atoms): 2,457 s on 8 vCPUs (AMD EPYC).", "r²SCAN+rVV10 single point, 3 runs (69 atoms): 468 to 858 s each on 8 vCPUs (AMD EPYC).", "rev-vdW-DF2 relaxation, 2 runs (69 atoms): 115 to 134 s each on 8 vCPUs (AMD EPYC).", "rev-vdW-DF2 single point, 2 runs (69 atoms): 106 to 118 s each on 8 vCPUs (AMD EPYC).", "vdW-DF2 relaxation, 2 runs (69 atoms): 252 to 504 s each on 8 vCPUs (AMD EPYC).", "vdW-DF2 single point, 2 runs (69 atoms): 113 to 285 s each on 8 vCPUs (AMD EPYC, Intel Xeon)."]}